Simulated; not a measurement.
{"formula": "Fe2Ge3", "space_group": "R-3c", "property": "electric field gradients and quadrupole couplings", "method": {"name": "r²SCAN", "program": "dft", "known_error": "In our tests on 74 crystals, none a known magnet or with a U, 83 quadrupole couplings lay typically 10% from the measured ones, but small ones can be far off, and in four salts with nearly degenerate d orbitals Fe's Mössbauer splittings were mostly 1.6 to 3 times too large."}, "notes": ["The gradients are for atoms at rest. Vzz is the tensor's principal value of largest size. A coupling is the size of eQVzz/h, for the isotope's tabulated quadrupole moment Q (Stone, IAEA, INDC(NDS)-0833, 2021).", "The gradients are those of the magnetic state, whose order, uneven filling of the orbitals or slight distortion can give a site a gradient or an asymmetry that the structure's symmetry forbids. Where it makes a site's atoms differ, the largest is given. An NQR line leaves out the hyperfine field of that order, which would split it.", "The remaining notes are on the crystal's structure and ground state.", "r²SCAN puts the magnetic metals Cr, Fe and Co too low in energy beside many of their compounds, so one that has been made can seem unstable, most of all where that element is among its competing phases.", "r²SCAN can give a metal moments that are too large, or that the real one lacks, and can choose the wrong order."], "caution": "Some of these results are doubtful; see the notes after them.", "values": {"sites": {"Fe": {"Vzz_1e21_V_per_m2": -2.24, "asymmetry": 0.0}, "Ge": {"Vzz_1e21_V_per_m2": 18.6, "asymmetry": 0.77, "Vzz_axis": "at 77° to its shortest bond (to Fe)", "isotope": "73Ge", "quadrupole_coupling_size_MHz": 88.1, "highest_NQR_line_MHz": 13.9}}}, "structure": {"cell": {"a": 5.466, "c": 18.036}, "sites": [["Fe", "12c", 0, 0, 0.1696], ["Ge", "18e", 0.3549, 0, 0.25]], "relaxed_in": "r²SCAN", "starting_structure": "a calculated one from the Open Quantum Materials Database"}, "ground_state": {"method": "r²SCAN", "program": "dft", "energy_above_hull_meV_per_atom": 243, "magnetic_order": "antiferromagnetic"}, "notes_on_the_results": {"notes": ["By Löwdin's projections, Ge's p orbital along the axis of Vzz holds 0.73 electrons, and the two across it 1.00 each on average. These counts move charge from anions to cations, so they compare only between sites with like neighbours, and to about 0.03 electron. In our tests such counts followed large changes of a gradient, but not always those of about 10%.", "At Fe, a coarser mesh of k-points may change the gradient by up to a quarter, or by 0.04 × 10²¹ V/m² where it is small.", "The remaining notes are on the crystal's structure and ground state.", "Another structure of this formula, one built by analogy with a form of Ru₂Ge₃, in space group Pcca, lies 99 meV per atom below the crystal."]}, "run_times": {"this_property": ["r²SCAN single point with electric field gradients, 2 runs (10 atoms, spin-polarised): 84 s (1,600 k-points) and 1.9 min (2,700 k-points) on 16 vCPUs (AMD EPYC).", "r²SCAN single point (10 atoms, 675 k-points, spin-polarised): 29 s on 16 vCPUs (AMD EPYC).", "Together these used 60 vCPU-minutes."]}}